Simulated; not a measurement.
{"material": "amorphous SiO₂/largely crystalline HfO₂ with an oxide layer of 75% Ca and 25% Na", "family": "dipole layers between amorphous silica and largely crystalline hafnia", "design": {"dopant": "Ca", "codopant": "Na", "share": 25}, "added_cations_1e14_per_cm2": {"Ca": 5.44, "Na": 1.81}, "method": "Learned potentials made this structure. NEP89 quenched the two films, and PET-MAD relaxed them, and then, with every mass set to 25 u, melted the middle of the stack at 5000 K, held it at 3200 K for 4.5 ps, cooled it to 1400 K in 9 ps and then to 100 K, and relaxed it. r²SCAN at 500 eV (PAW, Γ point, dipole correction) then relaxed it for up to 12 steps, towards 0.12 eV/Å. Atoms tagged 0 stayed where the potentials put them, and those tagged 2 moved as one body. The undoped stacks' and crystalline oxides' values were calculated beforehand in the DFT code, with the same PAW files. A threshold shift is the vacuum step of a blank, which is the same stack with a layer of HfO₂, less this stack's.", "check_against_measurements": "This method missed its check: for six elements, differences between mean shifts were 0.32 V off, where 0.25 was allowed and predicting no change gives 0.44. That supports a large change's direction, and not its size. The other quantities are unchecked. No measured shift was compared for Ca. No measured shift was compared for Na.", "limits": "There is no silicon channel, gate metal or fixed charge, and the layer was put at the interface by hand. The potentials have no explicit long-range electrostatics. PET-MAD's energies favour large dipoles more than r²SCAN's do, so it probably exaggerates differences between layers. The slab's free faces can set its gap. The melt's height is fixed by an assumed volume for each oxide, which the added thickness mostly repeats.", "note": "This is one small glass. Its step scatters from glass to glass by 0.6 to 1.2 V, depending on the layer, so only the mean of many is a prediction. A state's shares are as the DFT code divides it among the atoms, and another division would give other shares.", "zero_of_the_shifts": "The blank only adds HfO₂ to HfO₂, which should shift nothing, yet its vacuum step lies 0.26 ± 0.05 V from that of the stack with no layer, for an unknown cause. So the zero of these shifts is unsure by about that much, and those from the blank were mostly more negative than the measured ones.", "threshold_shift_of_all_cells_V": {"mean": -1.138, "standard_error": 0.086, "cells": 128, "mean_from_the_stack_with_no_layer": -0.874}, "r2SCAN": {"vacuum_step_hafnia_less_silica_eV": -1.504, "slab_gap_eV": 3.38, "highest_filled_state_shares": {"Si": 0.04, "O": 0.94, "Hf": 0.0, "Ca": 0.02, "Na": 0.0}, "lowest_empty_state_shares": {"Si": 0.0, "O": 0.42, "Hf": 0.58, "Ca": 0.0, "Na": 0.0}, "threshold_shift_V": 0.344, "largest_force_left_eV_per_angstrom": 0.357, "dopants": {"Ca": {"effective_coordination_number": 4.96, "oxygen_bond_angstrom": 2.328, "share_of_its_oxygens_on_Si": 0.67, "share_of_its_oxygens_on_Hf": 0.56}, "Na": {"effective_coordination_number": 4.6, "oxygen_bond_angstrom": 2.494, "share_of_its_oxygens_on_Si": 0.4, "share_of_its_oxygens_on_Hf": 0.6}}, "Si_O_Si_bridges": 41, "oxygens_on_one_Si": 14, "O_O_bonds": 0}, "structure_from_the_learned_potentials": {"cell_angstrom": [10.5, 10.5, 29.0], "elements": "Si Si O O Si O Si O Si Si O O O O O O Si O O Si O O Si O O O O O Si O O O O Si O O Si Si O O Si O Si Si O O Si Si O O O O O O Si O O O O O O O Si O O Si O Si Si O O Si O O O O O O Hf O Hf O O O Hf O O O O O O O Hf O O Hf O O O Hf O Hf Hf Hf Hf O Hf O Hf Hf O Hf O O O O O Hf O O Hf Hf O O Hf Hf O O O O O O O O O Hf Hf O O O Hf O Hf Hf O O Ca Ca Na O Ca Na O O O O Ca Ca Ca", "tags": "010100001110000111011110010011111110011000011100010101100011100111101110222111122111211111221222111121221221211221212112212121111211122211211112111111111111111", "positions_angstrom": [[4.026, 0.804, 6.248], [9.292, 3.985, 10.666], [7.85, 9.579, 5.402], [5.856, 9.032, 11.018], [6.425, 9.243, 6.16], [7.815, 1.216, 8.616], [9.622, 6.257, 6.077], [5.628, 2.714, 8.895], [4.618, 7.952, 10.857], [3.064, 2.254, 11.094], [6.296, 3.12, 15.759], [0.784, 2.546, 5.557], [5.471, 4.987, 5.608], [0.204, 5.222, 5.377], [9.85, 6.064, 7.696], [4.822, 7.449, 9.279], [7.04, 2.242, 9.618], [1.763, 9.715, 9.341], [6.724, 6.075, 7.669], [6.128, 6.478, 9.121], [10.262, 4.057, 9.402], [3.671, 3.686, 10.488], [6.547, 3.797, 14.283], [9.876, 7.841, 5.73], [8.093, 5.905, 5.568], [3.166, 8.56, 11.146], [2.8, 4.302, 5.496], [1.184, 4.244, 7.57], [6.834, 9.566, 14.388], [6.781, 1.41, 10.996], [1.247, 6.125, 9.698], [2.33, 1.7, 9.757], [6.422, 8.028, 14.336], [4.687, 3.982, 9.211], [5.637, 5.109, 9.816], [3.598, 0.368, 7.781], [8.024, 10.09, 8.525], [0.516, 6.355, 11.181], [3.043, 6.263, 15.079], [4.524, 2.376, 6.092], [1.084, 0.961, 5.86], [5.212, 10.276, 5.776], [9.383, 9.387, 5.972], [7.408, 8.517, 10.87], [9.656, 3.02, 11.847], [6.007, 2.674, 13.2], [1.238, 4.073, 5.958], [2.177, 0.593, 8.57], [4.113, 4.438, 7.749], [4.289, 1.342, 11.661], [6.049, 7.687, 5.761], [4.859, 6.757, 11.905], [2.629, 0.649, 5.38], [8.28, 9.555, 9.998], [5.811, 1.339, 12.271], [6.734, 9.429, 7.762], [9.28, 9.691, 7.577], [1.032, 0.646, 7.448], [7.844, 3.594, 9.997], [2.236, 2.711, 12.448], [0.542, 7.995, 11.191], [10.432, 10.447, 5.279], [4.257, 4.004, 6.191], [8.151, 8.262, 12.24], [8.423, 9.97, 14.551], [1.697, 9.226, 10.892], [1.238, 10.324, 11.915], [0.467, 5.274, 8.59], [2.316, 2.264, 14.062], [7.311, 7.092, 10.043], [0.365, 8.71, 17.698], [6.55, 6.152, 6.075], [5.416, 9.838, 22.909], [7.882, 8.419, 21.567], [2.866, 9.962, 23.023], [2.927, 1.378, 17.395], [7.948, 4.486, 13.965], [0.067, 8.097, 20.892], [1.484, 2.71, 16.949], [10.389, 9.99, 23.066], [9.718, 1.415, 22.713], [5.782, 8.199, 17.85], [10.316, 6.196, 18.339], [2.62, 4.333, 17.234], [9.485, 4.753, 22.58], [3.02, 8.502, 17.208], [8.042, 4.517, 17.536], [8.12, 6.511, 19.712], [8.25, 1.037, 17.332], [0.144, 4.822, 20.891], [2.977, 6.62, 22.95], [7.906, 4.567, 21.396], [6.845, 9.922, 17.7], [0.481, 3.078, 22.859], [8.351, 6.445, 23.04], [6.637, 10.024, 21.34], [5.595, 1.185, 17.552], [0.994, 2.855, 14.922], [5.303, 8.153, 20.779], [4.092, 4.877, 15.824], [5.446, 1.363, 21.104], [4.187, 8.147, 18.932], [4.121, 8.302, 22.461], [1.811, 3.074, 21.334], [9.714, 9.649, 16.124], [2.634, 8.329, 21.047], [1.522, 10.025, 21.416], [2.732, 0.808, 14.49], [4.173, 1.115, 22.714], [9.68, 1.171, 18.918], [0.349, 0.743, 17.021], [9.543, 8.094, 22.618], [0.291, 6.505, 22.922], [6.055, 10.308, 19.489], [2.711, 4.867, 21.106], [0.148, 3.098, 18.357], [5.698, 1.806, 23.721], [3.982, 4.72, 19.099], [8.369, 8.502, 17.163], [8.568, 3.025, 23.422], [6.847, 6.394, 21.523], [9.19, 4.706, 19.117], [7.956, 0.935, 21.992], [3.017, 2.959, 19.534], [4.24, 5.002, 22.615], [7.056, 2.774, 17.702], [8.343, 2.654, 19.394], [3.5, 10.047, 19.219], [3.0, 6.53, 19.27], [3.397, 3.079, 22.784], [0.017, 1.555, 20.964], [8.693, 9.912, 19.358], [5.51, 3.244, 18.928], [5.469, 6.831, 22.897], [2.651, 1.211, 21.192], [1.604, 6.529, 21.352], [4.442, 1.419, 19.178], [0.949, 10.42, 19.512], [5.929, 4.358, 23.401], [5.225, 5.192, 20.839], [1.961, 10.079, 17.818], [0.3, 8.561, 15.033], [9.394, 7.976, 18.948], [6.758, 2.872, 22.482], [9.503, 5.611, 11.235], [6.083, 0.112, 13.301], [6.92, 6.44, 12.919], [1.421, 6.963, 16.639], [6.979, 6.517, 16.849], [5.46, 5.04, 14.235], [3.429, 5.3, 12.727], [4.293, 8.24, 15.242], [6.11, 10.054, 15.776], [3.486, 3.259, 14.696], [1.263, 5.718, 12.439], [4.959, 5.508, 17.509], [10.157, 4.231, 13.482], [4.721, 1.296, 15.44], [10.057, 9.302, 12.918]]}, "structure_after_r2SCAN": {"cell_angstrom": [10.5, 10.5, 29.0], "elements": "Si Si O O Si O Si O Si Si O O O O O O Si O O Si O O Si O O O O O Si O O O O Si O O Si Si O O Si O Si Si O O Si Si O O O O O O Si O O O O O O O Si O O Si O Si Si O O Si O O O O O O Hf O Hf O O O Hf O O O O O O O Hf O O Hf O O O Hf O Hf Hf Hf Hf O Hf O Hf Hf O Hf O O O O O Hf O O Hf Hf O O Hf Hf O O O O O O O O O Hf Hf O O O Hf O Hf Hf O O Ca Ca Na O Ca Na O O O O Ca Ca Ca", "tags": "010100001110000111011110010011111110011000011100010101100011100111101110222111122111211111221222111121221221211221212112212121111211122211211112111111111111111", "positions_angstrom": [[4.026, 0.804, 6.248], [9.266, 4.062, 10.652], [7.85, 9.579, 5.402], [5.872, 9.057, 11.019], [6.425, 9.243, 6.16], [7.815, 1.216, 8.616], [9.622, 6.257, 6.077], [5.628, 2.714, 8.895], [4.604, 8.024, 10.806], [2.971, 2.323, 11.018], [6.2, 3.444, 15.629], [0.784, 2.546, 5.557], [5.471, 4.987, 5.608], [0.204, 5.222, 5.377], [9.85, 6.064, 7.696], [4.811, 7.501, 9.242], [7.054, 2.273, 9.599], [1.776, 9.727, 9.351], [6.724, 6.075, 7.669], [6.114, 6.505, 9.104], [10.322, 4.057, 9.449], [3.619, 3.732, 10.402], [6.308, 4.107, 14.155], [9.876, 7.841, 5.73], [8.093, 5.905, 5.568], [3.193, 8.698, 11.201], [2.8, 4.302, 5.496], [1.184, 4.244, 7.57], [6.637, 9.96, 14.46], [6.754, 1.531, 11.023], [1.251, 6.179, 9.659], [2.239, 1.748, 9.704], [6.178, 8.445, 14.498], [4.705, 3.996, 9.184], [5.614, 5.144, 9.813], [3.598, 0.368, 7.781], [8.024, 10.09, 8.525], [0.505, 6.443, 11.128], [2.755, 6.932, 15.048], [4.524, 2.376, 6.092], [1.084, 0.961, 5.86], [5.212, 10.276, 5.776], [9.383, 9.387, 5.972], [7.418, 8.52, 10.851], [9.548, 3.146, 11.898], [5.738, 2.972, 13.07], [1.238, 4.073, 5.958], [2.177, 0.593, 8.57], [4.113, 4.438, 7.749], [4.202, 1.422, 11.545], [6.049, 7.687, 5.761], [4.776, 6.816, 11.834], [2.629, 0.649, 5.38], [8.295, 9.587, 10.014], [5.681, 1.558, 12.223], [6.734, 9.429, 7.762], [9.28, 9.691, 7.577], [1.032, 0.646, 7.448], [7.867, 3.636, 9.904], [2.172, 2.88, 12.342], [0.543, 8.086, 11.173], [10.432, 10.447, 5.279], [4.257, 4.004, 6.191], [8.132, 8.273, 12.235], [8.255, 10.307, 14.411], [1.699, 9.292, 10.905], [1.286, 10.404, 11.937], [0.467, 5.274, 8.59], [2.132, 2.562, 13.991], [7.31, 7.14, 9.982], [0.136, 9.253, 17.666], [6.55, 6.152, 6.075], [4.943, 10.538, 22.892], [7.409, 9.119, 21.55], [2.394, 10.662, 23.006], [2.651, 2.009, 17.356], [7.69, 4.806, 13.775], [-0.391, 8.804, 20.893], [1.21, 3.255, 16.799], [9.916, 10.689, 23.048], [9.245, 2.115, 22.696], [5.622, 8.844, 17.977], [10.042, 6.811, 18.48], [2.214, 4.961, 17.061], [9.012, 5.452, 22.563], [2.786, 9.223, 17.188], [7.685, 5.23, 17.505], [7.74, 7.212, 19.714], [7.984, 1.766, 17.335], [-0.33, 5.479, 20.892], [2.505, 7.319, 22.933], [7.433, 5.267, 21.379], [6.664, 10.59, 17.749], [0.008, 3.778, 22.842], [7.878, 7.145, 23.023], [6.165, 10.723, 21.322], [5.323, 1.817, 17.526], [0.753, 3.118, 14.743], [4.862, 8.856, 20.792], [3.712, 5.458, 15.654], [4.973, 2.063, 21.087], [3.933, 8.889, 18.855], [3.648, 9.001, 22.444], [1.338, 3.774, 21.316], [9.559, 10.133, 16.001], [2.161, 9.028, 21.03], [1.05, 10.725, 21.399], [2.627, 1.109, 14.394], [3.7, 1.815, 22.696], [9.38, 1.871, 18.861], [0.086, 1.269, 16.869], [9.07, 8.794, 22.6], [-0.182, 7.204, 22.904], [5.681, 10.992, 19.463], [2.238, 5.566, 21.089], [-0.072, 3.587, 18.24], [5.226, 2.505, 23.704], [3.728, 5.342, 19.016], [8.143, 9.076, 17.086], [8.095, 3.724, 23.404], [6.374, 7.093, 21.506], [8.719, 5.452, 19.156], [7.484, 1.635, 21.975], [2.727, 3.66, 19.513], [3.768, 5.702, 22.598], [6.766, 3.446, 17.635], [8.073, 3.387, 19.365], [3.13, 10.743, 19.261], [2.83, 7.196, 19.06], [2.924, 3.779, 22.767], [-0.416, 2.19, 20.964], [8.332, 10.539, 19.244], [5.242, 3.879, 18.93], [4.996, 7.531, 22.88], [2.178, 1.91, 21.175], [1.131, 7.229, 21.335], [4.118, 2.088, 19.11], [0.544, 11.077, 19.463], [5.456, 5.058, 23.384], [4.792, 5.85, 20.817], [1.654, 10.707, 17.81], [0.22, 9.142, 14.911], [9.091, 8.624, 18.867], [6.285, 3.572, 22.465], [9.503, 5.701, 11.161], [5.868, 0.368, 13.289], [6.64, 6.826, 13.125], [1.398, 7.416, 16.923], [6.469, 7.303, 16.668], [5.182, 5.314, 14.146], [3.411, 5.21, 12.391], [2.841, 9.275, 13.844], [6.111, 10.688, 15.802], [3.185, 3.653, 14.662], [1.264, 5.808, 12.377], [4.689, 5.915, 17.318], [9.944, 4.553, 13.427], [4.549, 1.736, 15.439], [9.885, 9.575, 12.802]]}, "run_times": ["melt and quench of 2 cells with the learned potential PET-MAD, 64 runs (159 atoms): 2,047 to 5,089 s each on 4 vCPUs (AMD EPYC, Intel Xeon).", "r²SCAN relaxation, 128 runs (159 atoms): 94 to 1,174 s each on 16 vCPUs (AMD EPYC, Intel Xeon).", "HSE06 single point, 4 runs (159 atoms): 416 to 817 s each on 16 vCPUs (AMD EPYC, Intel Xeon)."]}